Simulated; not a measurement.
{"formula": "FeGa2Se4", "space_group": "P-42m", "property": "Bader charges", "method": {"name": "r²SCAN, with Bader's analysis of the density", "program": "our DFT code", "known_error": "In our tests on over 100 crystals, our DFT code's and VASP's mean charges of an element differed by 0.01 e in the median, and by about 0.3 e at most, in perchlorates, where our DFT code's match a calculation with all the electrons."}, "notes": ["A Bader charge is not an oxidation state: in a salt it's usually smaller, and in an alloy it also counts how the atoms share the space.", "Our own script averages the atoms' charges, and gives any maximum of the density on a bond between two like atoms of a non-metal or metalloid to those atoms.", "The remaining notes are on the crystal's structure and ground state.", "r²SCAN can choose the wrong magnetic order, or give one to a crystal that really has none."], "caution": "The crystal's structure or ground state is in some doubt; see the notes after the results.", "values": {"mean_charges_e": {"Fe": 0.95, "Ga": 1.07, "Se": -0.77}, "mean_basin_volumes_Å3": {"Fe": 14.7, "Ga": 14.7, "Se": 31.4}}, "structure": {"cell": {"a": 5.442, "c": 5.73}, "sites": [["Fe", "1a", 0, 0, 0], ["Ga", "2f", 0.5, 0, 0.5], ["Se", "4n", 0.2619, 0.2619, 0.2418]], "relaxed_in": "r²SCAN", "starting_structure": "a calculated one from the Materials Project"}, "ground_state": {"method": "r²SCAN", "program": "our DFT code", "energy_above_hull_meV_per_atom": 3, "magnetic_order": "antiferromagnetic"}, "notes_on_the_results": {"notes": ["The remaining notes are on the crystal's structure and ground state.", "Without a U, the gap in r²SCAN of a compound with moments on an open d shell can be several times too narrow."]}, "run_times": {"this_property": ["Our DFT code, r²SCAN single point with Bader charges (14 atoms, 128 k-points, spin-polarised): 40 s on 16 vCPUs (Intel Xeon)."]}}